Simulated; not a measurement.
{"formula": "NpRu2", "space_group": "Fd-3m", "property": "Bader charges", "method": {"name": "r²SCAN, with Bader's analysis of the density", "program": "our DFT code", "known_error": "In our tests on over 100 crystals, our DFT code's and VASP's mean charges of an element differed by 0.01 e in the median, and by about 0.3 e at most, in perchlorates, where our DFT code's match a calculation with all the electrons."}, "notes": ["A Bader charge is not an oxidation state: in a salt it's usually smaller, and in an alloy it also counts how the atoms share the space.", "Our own script averages the atoms' charges, and gives any maximum of the density on a bond between two like atoms of a non-metal or metalloid to those atoms.", "Electrons between the atoms, as in an electride, count as an atom's unless the density has a maximum there.", "The values leave out spin–orbit coupling.", "The remaining notes are on the crystal's structure and ground state.", "A partly filled 5f shell has several states in r²SCAN, and a calculation can end in one that is up to 0.1 eV per atom above the lowest, with another gap and another ranking of the magnetic orders. In our tests, r²SCAN's volumes for metals with moments on uranium, plutonium or americium ran from 6% too small to 15% too large.", "The ground state's moments on neptunium are the spins alone, without the orbital moments that spin–orbit coupling brings. The real moments on neptunium, and their order, may be quite different, and in many such metals they vanish.", "DFT can miss strong correlation in the 5f bands of neptunium, so the real states at the Fermi level may be quite different.", "The magnetic orders were compared without spin–orbit coupling, which is strong on Ru, and can change which is lowest.", "r²SCAN can give a metal moments that are too large, or that the real one lacks, and can choose the wrong order."], "structure": {"origin_choice": 2, "cell": {"a": 7.508}, "sites": [["Np", "8a", 0.125, 0.125, 0.125], ["Ru", "16d", 0.5, 0.5, 0.5]], "relaxed_in": "r²SCAN", "starting_structure": "a measured one from the Crystallography Open Database"}, "values": {"mean_charges_e": {"Np": 1.2, "Ru": -0.6}, "mean_basin_volumes_Å3": {"Np": 19.0, "Ru": 16.9}}, "ground_state": {"method": "r²SCAN", "program": "our DFT code", "energy_above_hull_meV_per_atom": 0, "magnetic_order": "ferrimagnetic"}, "run_times": {"this_property": ["Our DFT code, r²SCAN single point with Bader charges (6 atoms, 1,024 k-points, spin-polarised): 41 s on 4 vCPUs (AMD EPYC)."]}}